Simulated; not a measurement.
{"formula": "Y2Ni15Ir2", "space_group": "R-3m", "property": "orbital make-up of the electronic states", "method": {"name": "r²SCAN, with Löwdin's projections of the states", "program": "our DFT code", "known_error": "In our tests on 61 crystals, our DFT code and VASP agreed within 0.05 eV on a centre and 1 point on a share nine times in ten, but another choice of orbitals often changes a share by 10 to 60% of itself, and typically moves a centre by 0.1 eV, or by 0.3 for an early metal's d and 0.7 for a metal's p."}, "notes": ["Our DFT code projects the states on free atoms' orbitals, made orthogonal by Löwdin's method, and our own script averages over energy, so counts and shares are approximate.", "A shell's centre is the mean energy of the middle 80% of its filled states, over all its element's atoms, and its marks are the means around their 10% and 90% points. Its count includes its share of the bonds, so a formally empty shell has one too.", "Energies are from the Fermi level, and states are counted down to −12 eV, or −17 for Y 4d. A shell may have gaps between its marks, so its centre is a mean and needn't be a level. Weight in a distant band can pull a mark far out, and the centre too.", "Densities of states are of both spins, and are converged to about 5%, except beside narrow peaks and in dips. Those at the Fermi level are averaged over about 0.1 eV, so beside a steep edge they take in its tail.", "The rest of the states lies in shells that aren't named, such as most elements' outer s, or in no orbital, as between the atoms. Most metals' empty p shells aren't projected on, so their neighbours' counts and shares take in part of that weight.", "The d shell of Y is wide enough to take in part of the neighbours' states, so its weight in the filled states and at the Fermi level can be too high.", "These states are calculated without spin–orbit coupling, which would split Ir 5d.", "The remaining notes are on the crystal's structure and ground state.", "r²SCAN can give a metal moments that are too large, or that the real one lacks, and can choose the wrong order."], "values": {"filled_shells": {"Y 4d": {"electrons_per_atom": 2.2, "centre_eV": -2.81, "lower_mark_eV": -5.4, "upper_mark_eV": -0.8}, "Ni 3d": {"electrons_per_atom": 8.8, "centre_eV": -2.17, "lower_mark_eV": -4.0, "upper_mark_eV": -0.6}, "Ir 5d": {"electrons_per_atom": 8.0, "centre_eV": -3.6, "lower_mark_eV": -5.7, "upper_mark_eV": -0.7}}, "states_at_the_fermi_level_per_eV_per_atom": 0.94, "mean_states_per_eV_per_atom_in_ranges_from_the_fermi_level": {"−1.5 to 0 eV": 1.83, "−0.3 to 0 eV": 1.04, "0 to 0.3 eV": 0.97, "0 to 1.5 eV": 0.64}, "shares_at_the_fermi_level_percent": {"Ni 3d": 76, "Ir 5d": 11, "Y 4d": 3, "the rest": 10}, "states_at_the_fermi_level_per_eV_per_atom_of_its_element": {"Y 4d": 0.29, "Ni 3d": 0.9, "Ir 5d": 0.97}}, "structure": {"cell": {"a": 8.288, "c": 12.148}, "sites": [["Y", "6c", 0, 0, 0.344], ["Ni", "9d", 0.5, 0, 0.5], ["Ni", "18f", 0.295, 0, 0], ["Ni", "18h", 0.1657, 0.8343, 0.4894], ["Ir", "6c", 0, 0, 0.1029]], "relaxed_in": "r²SCAN", "starting_structure": "a calculated one from the Alexandria database"}, "ground_state": {"method": "r²SCAN", "program": "our DFT code", "energy_above_hull_meV_per_atom": 43, "magnetic_order": "ferromagnetic"}, "notes_on_the_results": {"notes": ["Within 1.5 eV of the Fermi level the density of states, per eV and atom and averaged over about 0.1 eV, is highest (2.47) at −1.35 eV. Within 1.5 eV of the Fermi level it is lowest (0.39) at +1.15 eV."]}, "run_times": {"this_property": ["Our DFT code, r²SCAN single point with density of states (19 atoms, 6×6×6 k-mesh, 11×11×11 k-mesh for the density of states, spin-polarised): 3.2 min on 16 vCPUs (Intel Xeon)."]}}